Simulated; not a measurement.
{"formula": "InSbTe2", "space_group": "R3m", "property": "shifts of the vibrations at Γ with pressure", "method": {"name": "harmonic modes at Γ, from force constants by displacements in r²SCAN+rVV10, in cells with 2% less and more volume, with the shape and atoms relaxed", "program": "The DFT code, with our own scripts for the modes and their slopes", "known_error": "In our only test on a metal, Sb, the slope was nearly twice the measured one, while in 14 insulators without moments, half of 62 measured slopes, all under 10 cm⁻¹ per GPa, were met within 0.4."}, "notes": ["A Grüneisen parameter is −d ln ν/d ln V, and a slope is that times the frequency over the bulk modulus, both at zero pressure and 0 K.", "In our tests, two codes' Grüneisen parameters differed by up to 0.15 for lines above 170 cm⁻¹, and mostly by up to 0.4 for those from 90 to 150, and none under 90 was compared. For a line near 90 cm⁻¹ that pressure softens fast, they were −5.9 and −4.4.", "In our tests on 20 non-magnetic metals in r²SCAN, 1.5 times the k-points along each axis changed the highest line's Grüneisen parameter by 3% or less in 18, and by 10 and 14% in the other two.", "The k-points can move a metal's low modes far: in our tests a denser mesh raised one by half in one metal, and made a large imaginary one real in another.", "The values leave out spin–orbit coupling."], "caution": "Some of these results are doubtful; see the notes after them.", "structure": {"cell": {"a": 4.329, "c": 24.197}, "sites": [["In", "3a", 0, 0, 0], ["Sb", "3a", 0, 0, 0.1735], ["Te", "3a", 0, 0, 0.5848], ["Te", "3a", 0, 0, 0.7681]], "relaxed_in": "r²SCAN+rVV10", "starting_structure": "a calculated one from the Alexandria database"}, "values": {"highest_mode_slope_cm-1_per_GPa": 1.8, "highest_mode_gruneisen_parameter": 0.3, "least_gruneisen_parameter_of_modes_from_50_cm-1": -4.2, "modes": [{"frequency_cm-1": 53, "symmetry": "A1", "allowed_in": "Raman and infrared", "gruneisen_parameter": -4.2, "slope_cm-1_per_GPa": -8.9, "kinetic_energy_and_motion": "In 66%, Te 34%"}, {"frequency_cm-1": 57, "symmetry": "E", "allowed_in": "Raman and infrared", "gruneisen_parameter": 2.1, "slope_cm-1_per_GPa": 4.9, "kinetic_energy_and_motion": "In 60%, Sb 32%"}, {"frequency_cm-1": 68, "symmetry": "E", "allowed_in": "Raman and infrared", "gruneisen_parameter": 2.3, "slope_cm-1_per_GPa": 6.3, "kinetic_energy_and_motion": "Te 46%, Sb 42%; stretches Sb–Te"}, {"frequency_cm-1": 96, "symmetry": "E", "allowed_in": "Raman and infrared", "gruneisen_parameter": -0.5, "slope_cm-1_per_GPa": -1.9, "kinetic_energy_and_motion": "Te 94%"}, {"frequency_cm-1": 103, "symmetry": "A1", "allowed_in": "Raman and infrared", "gruneisen_parameter": 0.7, "slope_cm-1_per_GPa": 3.1, "kinetic_energy_and_motion": "Te 97%"}, {"frequency_cm-1": 148, "symmetry": "A1", "allowed_in": "Raman and infrared", "gruneisen_parameter": 0.3, "slope_cm-1_per_GPa": 1.8, "kinetic_energy_and_motion": "Sb 73%, Te 17%; stretches Sb–Te"}], "bulk_modulus_GPa": 25, "percent_change_of_axes_for_1_percent_of_volume": {"a": 0.28, "c": 0.43}}, "ground_state": {"method": "r²SCAN+rVV10", "program": "dft", "energy_above_hull_meV_per_atom": 135, "magnetic_order": "none"}, "notes_on_the_results": {"notes": ["If it's really a metal, free electrons largely hide the infrared lines.", "A separate calculation of its harmonic spectrum, by frozen waves, found no imaginary mode at its own wavevectors.", "The remaining notes are on the crystal's structure and ground state.", "Another structure of this formula, one built by analogy with a form of TlSbTe₂, in space group R-3m, lies 47 meV per atom below the crystal."]}, "run_times": {"this_property": ["r²SCAN+rVV10 relaxation in a fixed cell, 3 runs (4 atoms, 2,025 k-points): from 16 s (1 step) to 30 s (4 steps) on 16 vCPUs (AMD EPYC), summing to 66 s.", "r²SCAN+rVV10 relaxation in a fixed cell, 4 runs (4 atoms, 2,025 k-points, 3 steps): 46 to 99 s each on 4 vCPUs (Intel Xeon), summing to 4.8 min.", "r²SCAN+rVV10 finite-difference Γ-point phonons with their ground state, 2 runs (4 atoms, 1,728 k-points): 1.8 to 2.9 min each on 16 vCPUs (AMD EPYC).", "r²SCAN+rVV10 finite-difference Γ-point phonons with their ground state (4 atoms, 1,728 k-points): 26 s on one H100 GPU.", "Together these used 1.9 vCPU-hours and 26 s of an H100."]}}